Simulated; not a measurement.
{"formula": "ScZr2N3", "space_group": "P-3m1", "property": "optical response and colour of a metal", "method": {"name": "r²SCAN", "program": "dft", "known_error": "In our tests on 21 metals, its reflectance near 633 nm missed the measured one by 4 percentage points in the median, but by 19 to 28 in copper, TiN and AuAl₂, and in an earlier test by 38 in VN."}, "notes": ["The spectrum is that of independent particles, without local fields or spin–orbit coupling. The free electrons' damping isn't calculated, but taken as 0.1 eV. The transitions between bands are smeared by 0.1 eV, and their lifetimes, which would smooth peaks and dips, are left out.", "A reflectance is a flat surface's at normal incidence, and the colour is that of its mirror reflection in daylight. They and ε are means over polarisations. The film is free-standing and has that mean ε, and the sunlight is AM1.5G. The sphere is far smaller than the wavelength, and a value for a range is a mean over photon energy. The dip is the lowest clear local minimum from 390 to 750 nm, and its place is only rough.", "The lowest plasmon is taken as the first energy at which ε₁ rises through zero with an ε₂ under 2, or under 5 if that zero is sharp. The strongest peak of energy loss can lie far higher."], "structure": {"cell": {"a": 3.22, "c": 7.901}, "sites": [["Sc", "1a", 0, 0, 0], ["Zr", "2d", "1/3", "2/3", 0.3326], ["N", "1b", 0, 0, 0.5], ["N", "2d", "1/3", "2/3", 0.8352]], "relaxed_in": "r²SCAN", "starting_structure": "a calculated one from the Open Quantum Materials Database"}, "values": {"unscreened_plasma_energy_of_free_electrons_eV": 6.6, "least_unscreened_plasma_energy_over_polarisations_eV": 5.38, "polarisation_of_plasmon_and_onset": "across c", "lowest_plasmon_eV": 2.63, "interband_onset_eV": null, "width_of_clear_window_above_plasmon_eV": 0.09, "reflectance_percent": {"450 nm": 12, "550 nm": 82, "633 nm": 88, "650 nm": 88}, "permittivity_at_633_nm": {"ε1": -8.5, "ε2": 2.0}, "dip_in_reflectance": {"wavelength_nm": 410, "reflectance_percent": 9}, "interband_ε2": {"0.5 eV": 1.6, "0.75 eV": 54, "1 eV": 15, "1.25 eV": 6.4, "1.5 eV": 3.4, "2 eV": 1.3, "3 eV": 1.5, "5 eV": 5.9}, "plasmonic_quality_−ε1/ε2_at_633_nm": 4.3, "colour_CIELAB": {"L*": 91, "a*": -14, "b*": 68, "C*": 69}, "sunlight_absorbed_by_an_opaque_piece_percent": 24, "daylight_through_a_10_nm_film_percent": 79, "width_of_hyperbolic_range_eV": 0.0, "absorption_of_a_small_sphere_in_water_um2_per_um3": {"400 to 700 nm": 51, "700 to 1350 nm": 2.0}, "mean_interband_ε2_from_800_to_2500_nm": 17}, "ground_state": {"method": "r²SCAN", "program": "dft", "energy_above_hull_meV_per_atom": 12, "magnetic_order": "none"}, "notes_on_the_results": {"notes": ["The free electrons' plasma energy is 6.60 eV (7.1 across c and 5.4 along c). The plasmon is given for light polarised across c, where the crystal conducts best. With the transitions between bands, the lowest plasmon lies at 2.63 eV, where that polarisation's ε₁ rises through zero and ε₂, with the free electrons' part, is 0.90. By axis, the lowest plasmons are: 2.63 eV across c and 2.75 eV (a zero at 0.56 eV is too damped) along c.", "Up to 8 eV, the mean ε₂ of the transitions between bands has a local peak of 54 at 0.8 eV. For light polarised across c, the ε₂ of the transitions between bands is already over 1 at 0.3 eV, the lowest energy that is looked at, so no onset is given. But it falls under 1 higher up. Counting only energies below 5 eV, it stays there longest from 1.61 eV, and that stretch ends at 2.71 eV. It stays under 1 from the plasmon up to 2.71 eV, which is a clear window of 0.09 eV, less than the transitions are smeared by.", "At 633 nm, depending on the polarisation, it reflects 91% across c and 82% along c, a contrast of 9 points.", "Between 0.5 and 5 eV, a small sphere of it in water absorbs with its most prominent peak at 2.30 eV, where its cross-section for each volume is 243 μm² per μm³ and ε is −3.5 + 0.78i for the polarisation that absorbs most. The sphere's plasmon needs ε₁ near −3.5 and a small ε₂.", "From 0.57 eV to 0.72 eV, ε₁ is negative for one polarisation and positive for another, and that is the widest of several such stretches. But to count as hyperbolic it has to be larger in size than ε₂ in both, and no such range is 0.05 eV wide. Within that stretch it comes nearest at 0.62 eV, where ε is −116 + 27i across c and 32 + 56i along c.", "The remaining notes are on the crystal's structure and ground state.", "Another structure of this formula, one from Alexandria in space group Immm, lies 10 meV per atom below the crystal."]}, "run_times": {"this_property": ["r²SCAN single point with independent-particle optics (6 atoms, 882 k-points, 39 empty bands): 10 min on 4 vCPUs (AMD EPYC)."]}}